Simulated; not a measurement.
{"formula": "Ga3Ge", "space_group": "Pm-3m", "property": "relaxed structure and formation energy", "method": {"name": "r²SCAN", "program": "dft", "known_error": "On alloys and other crystals with few anions or none in our tests, it missed measured formation enthalpies by 0.05 eV per atom and volumes by 1.5% on average. Its competing phases and elements may have used any of our builds. Put on one zero, their energies agreed within 0.13 meV per atom in nine of ten, but about one magnetic run in fifty ended in another state."}, "notes": ["A learned potential took the relaxation's first steps, and DFT finished it. No distortion of lower symmetry was looked for, except any that an order of spins or orbitals brings, so the crystal may be unstable against one.", "The hull is built from a list of measured and predicted phases of these elements, in the same method. Most of those were relaxed by a learned potential and then loosely by DFT, which in a few left the potential's cell as it was.", "The states at the Fermi level are averaged over about 0.1 eV.", "The formation energy is relative to α-Ga and diamond Ge.", "The relaxed crystal is itself among the listed phases, one from the Materials Project."], "structure": {"cell": {"a": 4.172}, "sites": [["Ga", "3c", 0, 0.5, 0.5], ["Ge", "1a", 0, 0, 0]], "relaxed_in": "r²SCAN", "before_relaxation": {"source": "a calculated one from the Materials Project", "space_group": "Pm-3m", "cell": {"a": 4.233}, "sites": [["Ga", "3c", 0, 0.5, 0.5], ["Ge", "1a", 0, 0, 0]]}}, "values": {"formation_energy_eV_per_atom": 0.248, "energy_above_hull_meV_per_atom": 248, "cohesive_energy_eV_per_atom": 2.85, "band_gap_eV": 0.0, "states_at_fermi_level_per_eV_per_atom": 0.37, "unenhanced_sommerfeld_coefficient_mJ_per_K2_per_mol_of_atoms": 0.88, "density_g_per_cm3": 6.44, "volume_Å3_per_atom": 18.16, "magnetic_order": "none", "dimensions_of_bonding": 3, "is_polar": false, "nearest_neighbours_Å": {"Ga–Ga": 2.95, "Ga–Ge": 2.95}, "neighbours": {"Ga": "8 Ga at 2.95 Å and 4 Ge at 2.95 Å [cuboctahedron]", "Ge": "12 Ga at 2.95 Å [cuboctahedron]"}, "lowest_mixture_of_other_formulas": [{"formula": "Ga", "share_of_atoms": 0.75}, {"formula": "Ge", "share_of_atoms": 0.25}], "energy_above_that_mixture_meV_per_atom": 248}, "notes_on_the_results": {"notes": ["Another structure of this formula, one from the Materials Project in space group P6_3/mmc, lies 17 meV per atom above the crystal.", "No lower state came from starting with parallel or opposed spins."]}, "run_times": {"relaxation_and_ground_state": ["The learned potential PET-MAD, first guess at the structure, which DFT may not use (4 atoms): 9 s on 4 vCPUs (Intel Xeon).", "r²SCAN single point, 8 runs: from 5 s (4 atoms, 128 k-points, spin-polarised) to 14 s (8 atoms, 216 k-points, spin-polarised, light settings) on 4 vCPUs, summing to 58 s.", "r²SCAN relaxation, 2 runs (4 atoms, 5 steps): 8 s (500 k-points) and 13 s (2,916 k-points) on 4 vCPUs (AMD EPYC).", "r²SCAN single point with band energies (4 atoms, 686 k-points, bands at 118 k-points): 7 s on 4 vCPUs (AMD EPYC).", "Together these used 6.3 vCPU-minutes."]}}